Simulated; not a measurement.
{"formula": "KCdZnF6", "space_group": "P312", "property": "plasma frequency and Fermi velocity", "method": {"name": "r²SCAN", "program": "The DFT code and BoltzTraP2 26.3.1", "known_error": "In our tests on 28 metals, its plasma frequencies missed the measured ones by 13% in the median and were mostly too high, most of all in the magnets Fe and FeSn, at 1.7 and 2.6 times the measured."}, "notes": ["BoltzTraP2 interpolated the bands from 416 irreducible k-points. The sums over the Fermi surface are at 300 K, without spin–orbit coupling. The plasma frequency is Drude's, unscreened. All electrons are taken to have one mean free path λ, which isn't calculated. Correlations that make electrons heavier are left out.", "These are the figures of the magnetic order that is given, and can change much with that order.", "The remaining notes are on the crystal's structure and ground state.", "Without a U, r²SCAN can turn an insulating oxide or halide with moments into a metal.", "r²SCAN can give a metal moments that are too large, or that the real one lacks, and can choose the wrong order."], "caution": "Some of these results are doubtful; see the notes after them.", "structure": {"cell": {"a": 5.587, "c": 5.516}, "sites": [["K", "1a", 0, 0, 0], ["Cd", "1d", "1/3", "2/3", 0.5], ["Zn", "1f", "2/3", "1/3", 0.5], ["F", "6l", 0.392, 0.0328, 0.7004]], "relaxed_in": "r²SCAN", "starting_structure": "a calculated one from the Alexandria database"}, "values": {"plasma_frequency_eV": 0.38, "rms_fermi_velocity_1e5_m_per_s": 0.39, "resistivity_times_mean_free_path_1e-16_ohm_m2": 151, "lowest_plasma_frequency_eV": 0.15, "highest_plasma_frequency_eV": 0.45, "resistivity_times_mean_free_path_along_best_axis_1e-16_ohm_m2": 109, "resistivity_times_mean_free_path_along_worst_axis_1e-16_ohm_m2": 619, "spin_polarisation_of_current_percent": -100}, "ground_state": {"method": "r²SCAN", "program": "dft", "energy_above_hull_meV_per_atom": 78, "magnetic_order": "ferromagnetic", "kind_of_order_is_decided_in_this_method": false}, "notes_on_the_results": {"notes": ["The plasma frequency is 0.45 eV in the ab plane and 0.15 along c, with a root mean square of 0.38.", "The resistivity times λ is 109 × 10⁻¹⁶ Ω m² in the ab plane and 619 along c, with a harmonic mean of 151.", "The mean plasma frequency is 0.00 eV for the majority spin and 0.38 eV for the minority spin, which add in squares. In these sums the two spins have 0.00 and 0.60 states per eV and atom. With one relaxation time, the current's spin polarisation is 100%, in favour of the minority spin.", "A plasma frequency under 0.2 eV may be mostly the k-mesh's noise.", "The remaining notes are on the crystal's structure and ground state.", "The magnetic order is undecided, since the lowest states are too close to rank with confidence.", "The Zn ions lie on a symmetry axis and, by a rough count from the net moment, may have their d level partly filled. Uniform strains that split it led to no clearly lower state, but no run started from a Jahn–Teller distortion that alternates from ion to ion. So r²SCAN could have missed a gap that needs such a distortion, or an order of the orbitals or charges."]}, "run_times": {"this_property": ["r²SCAN single point with band energies, 5 runs (9 atoms, 768 k-points, spin-polarised): from 29 s (bands at 162 k-points) to 77 s (bands at 320 k-points) on 16 vCPUs (Intel Xeon), summing to 4.2 min.", "BoltzTraP2, band interpolation and Boltzmann transport, 3 runs (9 atoms, 5 bands): from 3 s (88 irreducible k-points) to 4 s (416 irreducible k-points) on 4 vCPUs (Intel Xeon), summing to 10 s.", "Together these used 67 vCPU-minutes."]}}